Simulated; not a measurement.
{"formula": "Cs3RbHg2Cl8", "space_group": "P-3m1", "property": "electric field gradients and quadrupole couplings", "method": {"name": "r²SCAN+rVV10", "program": "dft", "known_error": "These runs use's own PAW data, which differ from the ground state's."}, "notes": ["The gradients are for atoms at rest. Vzz is the tensor's principal value of largest size. A coupling is the size of eQVzz/h, for the isotope's tabulated quadrupole moment Q (Stone, IAEA, INDC(NDS)-0833, 2021). A site's number counts its element's sites in the structure's order.", "Spin–orbit coupling is left out, which can move the gradients at and beside Hg. In our tests it moved some heavy elements' by next to nothing, and Bi's in Bi₂Se₃ by over half.", "We haven't compared a gradient at Hg with measurement, so the known error doesn't cover it.", "The remaining notes are on the crystal's structure and ground state.", "The gap of a halide in r²SCAN+rVV10 is typically 25 to 35% too narrow, by our tests."], "structure": {"cell": {"a": 7.647, "c": 9.994}, "sites": [["Cs", "1a", 0, 0, 0], ["Cs", "2d", "1/3", "2/3", 0.4011], ["Rb", "1b", 0, 0, 0.5], ["Hg", "2d", "1/3", "2/3", 0.8349], ["Cl", "2d", "1/3", "2/3", 0.0736], ["Cl", "6i", 0.1699, 0.8301, 0.7032]], "relaxed_in": "r²SCAN+rVV10", "starting_structure": "a calculated one from the Alexandria database"}, "values": {"sites": {"Cs1": {"Vzz_1e21_V_per_m2": -6.71, "asymmetry": 0.0, "isotope": "133Cs", "quadrupole_coupling_size_MHz": 0.557, "highest_NQR_line_MHz": 0.119}, "Cs2": {"Vzz_1e21_V_per_m2": -6.37, "asymmetry": 0.0, "isotope": "133Cs", "quadrupole_coupling_size_MHz": 0.529, "highest_NQR_line_MHz": 0.113}, "Rb": {"Vzz_1e21_V_per_m2": -4.59, "asymmetry": 0.0, "isotope": "87Rb", "quadrupole_coupling_size_MHz": 14.8, "highest_NQR_line_MHz": 7.4}, "Hg": {"Vzz_1e21_V_per_m2": -21.0, "asymmetry": 0.0, "Vzz_axis": "along c (towards a neighbouring Cl)", "isotope": "201Hg", "quadrupole_coupling_size_MHz": 196, "highest_NQR_line_MHz": 98.0}, "Cl1": {"Vzz_1e21_V_per_m2": 18.8, "asymmetry": 0.0, "isotope": "35Cl", "quadrupole_coupling_size_MHz": 37.2, "highest_NQR_line_MHz": 18.6}, "Cl2": {"Vzz_1e21_V_per_m2": 10.4, "asymmetry": 0.04, "isotope": "35Cl", "quadrupole_coupling_size_MHz": 20.5, "highest_NQR_line_MHz": 10.3}}}, "ground_state": {"method": "r²SCAN+rVV10", "program": "dft", "energy_above_hull_meV_per_atom": 76, "magnetic_order": "none"}, "run_times": {"this_property": ["r²SCAN+rVV10 single point with electric field gradients (14 atoms, 100 k-points): 21 s on 4 vCPUs (Intel Xeon)."]}}